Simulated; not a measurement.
{"formula": "Zr2Co", "space_group": "I4/mcm", "property": "phonon-limited electrical resistivity", "method": {"name": "An attempt at harmonic phonons and their coupling to the electrons by linear response in r²SCAN, without spin–orbit coupling, and then at the Boltzmann equation, whose result our own script scales to the converged plasma energy", "program": "dft", "known_error": "In our tests it gave 0.35 to 1.6 times the measured resistivities of 37 compounds, and typically 0.85 times."}, "notes": ["Spin fluctuations are left out, and if they are strong here they would add to the resistivity.", "The remaining notes are on the crystal's structure and ground state.", "r²SCAN puts the magnetic metals Cr, Fe and Co too low in energy beside many of their compounds, so one that has been made can seem unstable, most of all where that element is among its competing phases.", "r²SCAN can give a metal moments that are too large, or that the real one lacks, and can choose the wrong order."], "caution": "Some of these results are doubtful; see the notes after them.", "structure": {"cell": {"a": 6.317, "c": 5.598}, "sites": [["Zr", "8h", 0.1752, 0.6752, 0], ["Co", "4a", 0, 0, 0.25]], "relaxed_in": "r²SCAN", "starting_structure": "a measured one from the Crystallography Open Database"}, "values": {"resistivity_300K_microohm_cm": null}, "ground_state": {"method": "r²SCAN", "program": "dft", "energy_above_hull_meV_per_atom": 46, "magnetic_order": "antiferromagnetic"}, "notes_on_the_results": {"notes": ["No value is given. The ground state has moments, which a run in PBEsol didn't keep, and this calculation is of the crystal without them.", "The run's numbers follow all the same. They may be far off.", "The DFT code relaxed the crystal again in r²SCAN, where its volume is 1.3% smaller. Linear response gave its harmonic phonons and their coupling to the electrons, on a mesh that stands for a supercell 16 Å wide. The electrons' smearing of 0.4 eV, with which the phonons were calculated, can hide a weak charge-density wave. For the sums over the Fermi surface, the phonons and their coupling were interpolated onto a much denser mesh.", "By the Boltzmann equation, phonons give a perfect crystal 122 μΩ cm at 300 K, as the inverse of its mean conductivity. It is 127 in the plane of a and b, and 114 along c.", "Carriers, in r²SCAN: a plasma energy of 3.22 eV, 1.02 states per eV per atom at the Fermi level, and a root mean square speed of 0.27 × 10⁶ m/s. The plasma energy is a root mean square over directions. It is 3.21 in the plane of a and b, and 3.25 along c.", "Scattering: λ = 1.23, and λ_tr = 1.15 with each collision counted by how much it turns the current. Half of λ_tr comes from phonons under 12.9 meV. The lifetime, by Drude's formula, is 3.85 fs.", "In μΩ cm, the resistivity is 1207 λ_tr over the square of the plasma energy in eV, times 0.97 for how fully 300 K excites the phonons, and times 0.94 for the rest: the current favours the states that scatter least, and the bands change within kT of the Fermi level. With only the temperature and the phonons' excitation changed, as in Ziman's formula, it rises by 0.350% per K at 300 K, and falls to 22.8 μΩ cm at 77 K, where that formula errs high. Half of the resistivity at 77 K comes from phonons under 11.8 meV.", "The mean free path, weighted by the current, is 1.52 nm. That is so short that a real crystal's resistivity would begin to saturate, below this value. A square wire 8 nm wide along c, the best of three directions at right angles, would have 127 μΩ cm, if its walls scatter every electron diffusely. Wires in other directions may differ: in our two tests on cubic metals, they gave up to 7% more in NiAl, and about twice as much in ReO₃.", "By Drude's formula, the resistivity is scaled from the plasma energy on the Fermi surface's mesh to the converged one. The mean free path isn't scaled, and its change with the mesh isn't given. With an eighth of the points on the mesh for the Fermi surface, the resistivity comes out 1% lower, and the wire's differs by 1%. The full mesh's density of states is within 3% of the converged one. There were 2 runs, in which the phonons' mesh, the k-points and the Fermi surface's mesh stood for supercells of the following widths. At 11, 33 and 89 Å, the softest phonons depended much on their interpolation, and λ was 1.24. The run at 16, 31 and 94 Å gave this result. At q = (0.5, 0, 0.5) in the reciprocal axes of the cell that is given, where a distortion would double the primitive cell, the phonons are merely interpolated, so an instability there could be missed.", "The remaining notes are on the crystal's structure and ground state.", "Learned potentials relaxed some other structures of this formula and put them higher, and DFT didn't calculate them, so one may still be lower.", "In its magnetic order, a distortion strains the crystal by up to 0.3%, which is averaged out in the structure that is given."]}, "run_times": {"this_property": ["r²SCAN single point, 2 runs (6 atoms): 3 s (72 k-points) and 18 s (768 k-points) on 4 vCPUs (Intel Xeon).", "r²SCAN relaxation (6 atoms, 7×7×7 k-mesh, 5 steps): 10 s on 4 vCPUs (Intel Xeon 6975P-C).", "r²SCAN DFPT electron–phonon coupling with its ground state, Boltzmann resistivity and Eliashberg equations, 2 runs (6 atoms): 5.2 min (6×6×6 k-mesh, 3×3×3 q-mesh, 18×18×18 fine k- and q-mesh) and 51 min (432 k-points, 16-point q-mesh, 8,192-point fine k- and q-mesh) on 60 vCPUs (Intel Xeon).", "Together these used 56 vCPU-hours."]}}